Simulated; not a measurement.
{"formula": "CaBi6O4(PO4)4", "space_group": "P-1", "property": "spin–orbit splittings at the band edges", "method": {"name": "r²SCAN with spin–orbit coupling", "program": "dft", "known_error": "In our tests on 11 semiconductors with no atom heavier than tellurium, r²SCAN's split-off energies were typically 5% under the measured ones (in Carrier and Wei, arXiv:cond-mat/0403409), while its gaps are usually too narrow, and its spin splittings have had only one test against measurement (Sakano et al., arXiv:1205.3005)."}, "notes": ["The bands, and so the gap, were made self-consistent with spin–orbit coupling, with no atom moved.", "The crystal has an inversion, which with time reversal keeps every level twofold, so no band's spins are split.", "Coordinates of k are in the reciprocal axes of the conventional cell.", "The remaining notes are on the crystal's structure and ground state.", "With spin–orbit coupling a gap in r²SCAN is usually too narrow, so it needn't be nearer the real one than the gap without."], "values": {"r²SCAN_gap_without_the_coupling_eV": 4.16, "r²SCAN_gap_with_the_coupling_eV": 3.61, "valence_top_at": "near k = (0.33, 0.21, −0.29)", "conduction_bottom_at": "near k = (−0.42, 0.28, 0.08)", "valence_spin_splitting_meV": 0, "valence_spin_splitting_coefficient_α_eV_Å": 0, "conduction_spin_splitting_meV": 0, "conduction_spin_splitting_coefficient_α_eV_Å": 0}, "structure": {"cell": {"a": 6.913, "b": 7.587, "c": 9.232, "alpha": 107.04, "beta": 93.77, "gamma": 112.47}, "sites": [["Ca", "1a", 0, 0, 0], ["Bi", "2i", 0.1895, 0.6973, 0.6748], ["Bi", "2i", 0.3372, 0.1327, 0.5123], ["Bi", "2i", 0.4315, 0.788, 0.0823], ["P", "2i", 0.0513, 0.2665, 0.7621], ["P", "2i", 0.3391, 0.3893, 0.2522], ["O", "2i", 0.0542, 0.7967, 0.4095], ["O", "2i", 0.1104, 0.8298, 0.146], ["O", "2i", 0.1205, 0.2432, 0.2692], ["O", "2i", 0.1491, 0.5008, 0.834], ["O", "2i", 0.225, 0.1846, 0.7603], ["O", "2i", 0.3192, 0.9079, 0.9015], ["O", "2i", 0.3446, 0.3136, 0.0794], ["O", "2i", 0.3589, 0.6086, 0.3078], ["O", "2i", 0.4472, 0.9713, 0.6349], ["O", "2i", 0.4798, 0.6212, 0.6483]], "relaxed_in": "r²SCAN", "starting_structure": "a measured one from the Crystallography Open Database"}, "ground_state": {"method": "r²SCAN", "program": "dft", "energy_above_hull_meV_per_atom": 0, "magnetic_order": "none"}, "notes_on_the_results": {"notes": ["Without the coupling, neither edge is a threefold level that lies clear of the other bands, so no split-off energy is given.", "The remaining notes are on the crystal's structure and ground state.", "Without spin–orbit coupling, a wide gap in r²SCAN of an oxide of Bi is typically within about 10% of the measured edge of absorption."]}, "run_times": {"this_property": ["r²SCAN+SOC single point with band energies (31 atoms, 24 k-points, with a search for the band edges over many further k-points): 38 s on 16 vCPUs (AMD EPYC)."]}}